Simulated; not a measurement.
{"formula": "VCuSi2", "space_group": "P4/nmm", "property": "optical response and colour of a metal", "method": {"name": "r²SCAN", "program": "dft", "known_error": "In our tests on 21 metals, its reflectance near 633 nm missed the measured one by 4 percentage points in the median, but by 19 to 28 in copper, TiN and AuAl₂, and in an earlier test by 38 in VN."}, "notes": ["The spectrum is that of independent particles, without local fields or spin–orbit coupling. The free electrons' damping isn't calculated, but taken as 0.1 eV. The transitions between bands are smeared by 0.1 eV, and their lifetimes, which would smooth peaks and dips, are left out.", "A reflectance is a flat surface's at normal incidence, and the colour is that of its mirror reflection in daylight. They and ε are means over polarisations. The film is free-standing and has that mean ε, and the sunlight is AM1.5G. The sphere is far smaller than the wavelength, and a value for a range is a mean over photon energy.", "r²SCAN puts the filled d bands of Cu too high, so any transitions from them begin too low, in a true metal by some tenths of an eV.", "The lowest plasmon is taken as the first energy at which ε₁ rises through zero with an ε₂ under 2, or under 5 if that zero is sharp. The strongest peak of energy loss can lie far higher. Over 8 eV ε₁ often grazes zero, so the plasmon can be many eV wide, and another zero could have counted. Its energy hasn't been tested against measurement."], "values": {"unscreened_plasma_energy_of_free_electrons_eV": 1.6, "least_unscreened_plasma_energy_over_polarisations_eV": 1.47, "polarisation_of_plasmon_and_onset": "along c", "lowest_plasmon_eV": 20.26, "interband_onset_eV": null, "reflectance_percent": {"450 nm": 51, "550 nm": 53, "633 nm": 55, "650 nm": 55}, "permittivity_at_633_nm": {"ε1": 13, "ε2": 28}, "interband_ε2": {"0.5 eV": 11, "0.75 eV": 26, "1 eV": 28, "1.25 eV": 25, "1.5 eV": 27, "2 eV": 28, "3 eV": 17, "5 eV": 17}, "colour_CIELAB": {"L*": 78, "a*": 1, "b*": 3, "C*": 3}, "sunlight_absorbed_by_an_opaque_piece_percent": 47, "daylight_through_a_10_nm_film_percent": 18, "width_of_hyperbolic_range_eV": 0.0, "absorption_of_a_small_sphere_in_water_um2_per_um3": {"400 to 700 nm": 10, "700 to 1350 nm": 2.8}, "mean_interband_ε2_from_800_to_2500_nm": 25}, "structure": {"origin_choice": 2, "cell": {"a": 3.472, "c": 8.308}, "sites": [["V", "2c", 0.25, 0.25, 0.2785], ["Cu", "2a", 0.75, 0.25, 0], ["Si", "2b", 0.75, 0.25, 0.5], ["Si", "2c", 0.25, 0.25, 0.802]], "relaxed_in": "r²SCAN", "starting_structure": "a calculated one from the Open Quantum Materials Database"}, "ground_state": {"method": "r²SCAN", "program": "dft", "energy_above_hull_meV_per_atom": 32, "magnetic_order": "none"}, "notes_on_the_results": {"notes": ["The free electrons' plasma energy is 1.60 eV (1.5 across c and 1.8 along c). The plasmon is given for light polarised along c, where the crystal conducts best. That polarisation's ε₁ first rises through zero at 0.26 eV, but with an ε₂ of 24 that is too damped to count as a plasmon. The lowest zero that is sharp, or has little loss, is the plasmon at 20.26 eV.", "Up to 8 eV, the mean ε₂ of the transitions between bands has local peaks of 29 at 0.9 eV, 28 at 1.9 eV and 20 at 4.7 eV. For light polarised along c, the ε₂ of the transitions between bands is already over 1 at 0.3 eV, the lowest energy that is looked at, so no onset is given. A clear window, in which it stays under 1 just above the plasmon, is looked for only where the plasmon lies under 5 eV.", "The absorption of a small sphere of it in water has no strong, clear peak between 0.5 and 5 eV, but rises to 31 μm² per μm³ by 5 eV. The sphere's plasmon needs ε₁ near −3.5 and a small ε₂.", "From 4.80 eV to 5.30 eV, ε₁ is negative for one polarisation and positive for another. But to count as hyperbolic it has to be larger in size than ε₂ in both, and no such range is 0.05 eV wide. Within that stretch it comes nearest at 5.09 eV, where ε is −2.5 + 16i across c and 2.6 + 16i along c."]}, "run_times": {"this_property": ["r²SCAN single point with independent-particle optics (8 atoms, 588 k-points, 147-point k-mesh for the optics, 84 bands, k·p interpolation between the k-points): 26 s on 4 vCPUs (AMD EPYC)."]}}